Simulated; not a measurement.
{"property": "hyperfine couplings of a paramagnetic defect, as ESR and ENDOR would see them", "host": "rutile SnO₂", "formula": "SnO2", "defect": "Ga on a site of Sn", "symbol": "Ga_Sn", "charge": 0, "spin_S": "1/2", "method": "Every coupling is calculated by DFT, and not measured, in the plane-wave PAW program VASP 6.6.1 (a patched build), with the tensors as in Szász, Hornos, Marsman and Gali (Phys. Rev. B 88, 075202). Each is under its method's name: the screened hybrid HSE06; DD-PBE0, an unscreened hybrid with a share of 1/ε∞ = 0.243 of exact exchange (with ε∞ from r²SCAN in our DFT code); the meta-GGA r²SCAN; or the GGA PBEsol. With less exact exchange a trapped carrier tends to spread further. The cell has 120 sites, on r²SCAN's lattice from our DFT code, with the Γ point alone, a cutoff of 405 eV and the PAW files Ga_d_GW, O and Sn_d_GW. The starting structure and the spin came from an earlier search over sites, shapes and spins, in r²SCAN and HSE06 in our DFT code. HSE06 relaxed it at that spin, aiming at forces under 0.05 eV/Å. Each method was then made self-consistent at that one structure and spin, from HSE06's orbitals. The contact term includes VASP's perturbative term for the core's polarisation at O, which VASP finds with a GGA's potential in every method. It leaves out the frozen core's polarisation at Ga and Sn. The calculation is scalar-relativistic, with no spin–orbit coupling, and so has no g shift and no orbital term. It has no vibrations either. Nuclear spins, moments and abundances are from EasySpin's table, after Stone (IAEA INDC(NDS)-0658 and 0650).", "lab_check": "For nuclei other than transition-metal guests' own, the method passed its check against 73 measured couplings of 45 centres: HSE06's median error in a coupling's size was 7%, with 65 within 30%. DD-PBE0's was 7%, r²SCAN's 10% and PBEsol's 19%. HSE06's median error in 16 measured quadrupole couplings' sizes was 8%, and 58 of 71 centres had the point group of their source's model. Signs weren't checked, and many of the measured values were read from abstracts or from others' tables. Another 8 measured centres have no finished calculation.", "known_error": "In tests in HSE06 on a few centres, the largest coupling of the atom with the most spin changed by up to 7% in a cell twice as large (5 centres, in SiC, AlN, Si₃N₄ and HfO₂), by up to 3% with a higher cutoff and finer grids (9 centres), and by under 1% when relaxed further (10). In the first two of those tests, weaker couplings changed by up to 11% and 6%. All of those were at the Γ point. For five more centres in smaller cells of InGaZnO₄, In₂O₃ and ZnO, three of them at a mean-value point, the higher cutoff and finer grids changed none by over 4%. In narrower gaps the spin reaches further, and the errors are larger: for Se⁺ in Si, in PBEsol, 512 sites on a mesh changed the nearest Si's coupling by about 20%, and a weaker one by over a factor of two. Each PAW file was tested on a few small radicals or free ions, against all-electron X2C in PySCF in the same functional, with the coupling's operator by our own code. Each isotope below has VASP's error in a for the worst test with s-like spin, and for the worst with pure p or d spin, whose a comes from polarisation alone, where there was such a test. Those errors are percentages of the all-electron HSE06 value, and a positive one lies on the side away from zero. With p or d spin, much of r²SCAN's and PBEsol's difference from HSE06 in a is this error in the core's treatment, so b and the atoms' spins compare the functionals more fairly. The field gradients weren't tested in that way. Quadrupole couplings of B, Zn, Ga, Ge and In may be somewhat off. Searching 61 defects again, with three times the random moves, found a lower state at 7 of their 183 stable charges (4%).", "definitions": "Couplings are for H = S·A·I, with the state's whole spin S, and include the sign of the isotope's magnetic moment. The isotropic part a is the contact term. The axial part b is half of the dipolar principal value of largest size, so an axial tensor has a + 2b along its axis and a − b across it. At g = 2, 28.0 MHz splits a line by 1 mT. Vzz is the electric field gradient's principal value of largest size, and η is |Vxx − Vyy|/|Vzz|. In the methods other than HSE06, b and Vzz are from the principal values whose axes lie nearest to HSE06's. An atom's spin is the net spin, in electrons, of all the space that is nearer to it than to any other atom, so a vacancy's is shared among its neighbours. The parts by angular momentum are those within its PAW sphere, which misses much of a diffuse orbital and can take in some of a neighbour's. Places are in Å from the defect's middle. They and the axes are in the Cartesian frame of the primitive cell below. A small v is a vacancy.", "structure_in_HSE06": {"in_words": "One Ga lies on a 6-fold site of Sn, with 6 O at 1.90 to 2.20 Å.", "atoms_as_element_x_y_z_spin": ["Ga 0.00 0.00 0.00 -0.01", "O -1.35 -1.34 0.00 0.00", "O -0.76 1.05 1.53 0.02", "O -0.76 1.05 -1.53 0.02", "O 1.05 -0.76 -1.53 0.02", "O 1.05 -0.76 1.53 0.02", "O 1.56 1.55 0.00 0.90"]}, "spin_on_all_atoms_by_element": {"HSE06": {"Ga": -0.01, "O": 1.02, "Sn": -0.02}, "DD-PBE0": {"Ga": -0.01, "O": 1.02, "Sn": -0.02}, "r²SCAN": {"Ga": -0.01, "O": 1.03, "Sn": -0.03}, "PBEsol": {"Ga": -0.01, "O": 1.03, "Sn": -0.03}}, "isotopes": {"⁶⁹Ga": {"I": "3/2", "γ/2π_MHz/T": 10.248, "Q_barn": 0.171, "natural_abundance_percent": 60.108, "tests_on_radicals": {"with s-like spin": {"all_electron_a_in_HSE06_MHz": 1783, "VASP's_error_percent": {"HSE06": -1, "r²SCAN": -3, "PBEsol": 0}}, "with pure p spin": {"all_electron_a_in_HSE06_MHz": -310, "VASP's_error_percent": {"HSE06": 22, "r²SCAN": 31, "PBEsol": 5}}, "VASP's_error_in_b_in_HSE06_percent": -2}}, "¹⁷O": {"I": "5/2", "γ/2π_MHz/T": -5.774, "Q_barn": -0.0256, "natural_abundance_percent": 0.038, "tests_on_radicals": {"with s-like spin": {"all_electron_a_in_HSE06_MHz": -275, "VASP's_error_percent": {"HSE06": 3, "r²SCAN": 15, "PBEsol": 6}}, "with pure p spin": {"all_electron_a_in_HSE06_MHz": -58.8, "VASP's_error_percent": {"HSE06": 5, "r²SCAN": 69, "PBEsol": 19}}, "VASP's_error_in_b_in_HSE06_percent": 2}}, "¹¹⁹Sn": {"I": "1/2", "γ/2π_MHz/T": -15.966, "natural_abundance_percent": 8.59, "tests_on_radicals": {"with s-like spin": {"all_electron_a_in_HSE06_MHz": -4108, "VASP's_error_percent": {"HSE06": -2, "r²SCAN": -3, "PBEsol": 4}}, "with pure p spin": {"all_electron_a_in_HSE06_MHz": -1134, "VASP's_error_percent": {"HSE06": -9, "r²SCAN": -22, "PBEsol": 8}}, "VASP's_error_in_b_in_HSE06_percent": 0}}}, "about_the_shells": "No symmetry was imposed on the runs. The approximate point group has those of the crystal's operations that keep the nearby atoms within 0.07 Å (0.2 Å in a flexible network, if its bonds match), and the main spins and their couplings within 15%, in HSE06 or on a mesh if one was run. Spins and tensors are averaged over it, since the supercell and its k-point often have less symmetry than the defect. Where they split like nuclei by more than that, the group found is too low. A shell is the nuclei of one element that lie about as far from the defect's middle and whose principal values match within about 5% of the largest, by symmetry or by chance. Its values are their mean, and its place, neighbours and axis are those of one of them. Only the defect's own atoms, those with the most spin and the most strongly coupled are given, and none that lies nearly as close to the defect's image in the next cell. The values are for one frozen structure, whose spin can be gathered on fewer atoms than ESR finds. A real centre that hops or tunnels between like distortions shows their average, and one on another of the host's sites may differ.", "approximate_point_group": "C2v", "shells": [{"nucleus": "⁶⁹Ga", "count": 1, "role": "the defect's own", "place_Å": "0.00 0.00 0.00", "from_the_nearest_atom_with_the_most_spin_Å": 2.2, "neighbours": "6 O at 1.90 to 2.20 Å", "spin_on_each_atom": {"HSE06": -0.006, "DD-PBE0": -0.006, "r²SCAN": -0.007, "PBEsol": -0.006}, "spin_in_its_sphere_in_HSE06": {"s": -0.002, "p": -0.004, "d": -0.002}, "isotropic_a_MHz": {"HSE06": -26.3, "DD-PBE0": -26.2, "r²SCAN": -34.1, "PBEsol": -34.4}, "axial_b_MHz": {"HSE06": 0.15, "DD-PBE0": 0.15, "r²SCAN": 0.34, "PBEsol": 0.22}, "principal_values_in_HSE06_MHz": [-26.5, -26.4, -26.0], "axis_of_b_in_HSE06": "0.00 0.00 1.00", "quadrupole_coupling_eQVzz/h_MHz": {"HSE06": -10.3, "DD-PBE0": -10.3, "r²SCAN": -8.83, "PBEsol": -7.91}, "η_in_HSE06": 0.05}, {"nucleus": "¹⁷O", "count": 1, "role": "the one with the most spin in HSE06", "place_Å": "1.56 1.55 0.00", "neighbours": "2 Sn at 2.19 Å and 1 Ga at 2.20 Å", "spin_on_each_atom": {"HSE06": 0.896, "DD-PBE0": 0.894, "r²SCAN": 0.686, "PBEsol": 0.454}, "spin_in_its_sphere_in_HSE06": {"s": 0.013, "p": 0.713}, "isotropic_a_MHz": {"HSE06": -50.5, "DD-PBE0": -50.1, "r²SCAN": -78.9, "PBEsol": -16.0}, "core's_part_of_a_in_HSE06_MHz": 113, "axial_b_MHz": {"HSE06": -131, "DD-PBE0": -131, "r²SCAN": -101, "PBEsol": -64.6}, "principal_values_in_HSE06_MHz": [-312, 80.8, 79.6], "axis_of_b_in_HSE06": "0.71 -0.71 0.00", "quadrupole_coupling_eQVzz/h_MHz": {"HSE06": -13.1, "DD-PBE0": -13.1, "r²SCAN": -8.42, "PBEsol": -2.6}, "η_in_HSE06": 0.03}, {"nucleus": "¹¹⁹Sn", "count": 2, "place_Å": "2.58 2.56 1.65", "from_the_nearest_atom_with_the_most_spin_Å": 2.19, "neighbours": "6 O at 2.02 to 2.19 Å", "spin_on_each_atom": {"HSE06": -0.006, "DD-PBE0": -0.006, "r²SCAN": -0.007, "PBEsol": -0.005}, "spin_in_its_sphere_in_HSE06": {"s": -0.003, "p": -0.006, "d": -0.003, "f": 0.001}, "isotropic_a_MHz": {"HSE06": 120, "DD-PBE0": 120, "r²SCAN": 135, "PBEsol": 143}, "axial_b_MHz": {"HSE06": 6.36, "DD-PBE0": 6.29, "r²SCAN": 5.82, "PBEsol": 3.97}, "principal_values_in_HSE06_MHz": [133, 116, 111], "axis_of_b_in_HSE06": "0.52 0.52 0.67"}, {"nucleus": "¹¹⁹Sn", "count": 2, "place_Å": "0.15 0.15 3.14", "from_the_nearest_atom_with_the_most_spin_Å": 3.72, "neighbours": "6 O at 2.05 to 2.09 Å", "spin_on_each_atom": {"HSE06": 0.0, "DD-PBE0": 0.0, "r²SCAN": -0.001, "PBEsol": -0.001}, "isotropic_a_MHz": {"HSE06": 15.7, "DD-PBE0": 15.7, "r²SCAN": 35.0, "PBEsol": 37.8}, "axial_b_MHz": {"HSE06": -0.43, "DD-PBE0": -0.43, "r²SCAN": -0.38, "PBEsol": -0.26}, "principal_values_in_HSE06_MHz": [16.2, 16.0, 14.8], "axis_of_b_in_HSE06": "-0.45 -0.45 0.77"}, {"nucleus": "¹¹⁹Sn", "count": 4, "place_Å": "0.14 4.89 3.20", "from_the_nearest_atom_with_the_most_spin_Å": 4.84, "neighbours": "6 O at 2.05 to 2.09 Å", "spin_on_each_atom": {"HSE06": 0.0, "DD-PBE0": 0.0, "r²SCAN": 0.0, "PBEsol": 0.0}, "isotropic_a_MHz": {"HSE06": 12.5, "DD-PBE0": 12.3, "r²SCAN": 20.1, "PBEsol": 19.5}, "axial_b_MHz": {"HSE06": -0.67, "DD-PBE0": -0.68, "r²SCAN": -0.46, "PBEsol": -0.27}, "principal_values_in_HSE06_MHz": [13.2, 13.1, 11.1], "axis_of_b_in_HSE06": "-0.43 0.60 0.68"}, {"nucleus": "¹¹⁹Sn", "count": 1, "place_Å": "4.91 4.92 0.00", "from_the_nearest_atom_with_the_most_spin_Å": 4.75, "neighbours": "6 O at 2.05 to 2.09 Å", "spin_on_each_atom": {"HSE06": -0.001, "DD-PBE0": -0.001, "r²SCAN": -0.001, "PBEsol": -0.001}, "isotropic_a_MHz": {"HSE06": 11.7, "DD-PBE0": 11.5, "r²SCAN": 18.8, "PBEsol": 26.1}, "axial_b_MHz": {"HSE06": 0.44, "DD-PBE0": 0.45, "r²SCAN": 0.49, "PBEsol": 0.42}, "principal_values_in_HSE06_MHz": [12.6, 11.3, 11.3], "axis_of_b_in_HSE06": "0.71 0.71 0.00"}, {"nucleus": "¹¹⁹Sn", "count": 4, "place_Å": "-2.21 2.49 -1.59", "from_the_nearest_atom_with_the_most_spin_Å": 4.19, "neighbours": "6 O at 2.05 to 2.08 Å", "spin_on_each_atom": {"HSE06": 0.0, "DD-PBE0": 0.0, "r²SCAN": -0.001, "PBEsol": -0.001}, "isotropic_a_MHz": {"HSE06": 8.48, "DD-PBE0": 8.46, "r²SCAN": 21.0, "PBEsol": 24.1}, "axial_b_MHz": {"HSE06": -0.39, "DD-PBE0": -0.39, "r²SCAN": -0.44, "PBEsol": -0.35}, "principal_values_in_HSE06_MHz": [9.06, 8.7, 7.7], "axis_of_b_in_HSE06": "0.85 0.06 0.52"}], "agreement_between_methods": {"about": "Each is against HSE06. The overlap is 1 − Σ|s − s′|/Σ(|s| + |s′|) over all atoms, and is 1 where their spins are the same. The counts and the mean are over the shells above that have a principal value of 5 MHz or more in HSE06, and the mean is of the changes' sizes, in the principal value whose axis lies nearest to that of HSE06's largest. DD-PBE0 has nearly HSE06's share of exact exchange in this host, so their agreement is little test.", "DD-PBE0": {"overlap_of_the_atoms'_spins": 1.0, "shells_with_the_same_sign_of_a": "7 of 7", "same_strongest_shell": true, "mean_change_in_the_largest_principal_value_percent": 1}, "r²SCAN": {"overlap_of_the_atoms'_spins": 0.79, "shells_with_the_same_sign_of_a": "7 of 7", "same_strongest_shell": true, "mean_change_in_the_largest_principal_value_percent": 60}, "PBEsol": {"overlap_of_the_atoms'_spins": 0.57, "shells_with_the_same_sign_of_a": "7 of 7", "same_strongest_shell": false, "mean_change_in_the_largest_principal_value_percent": 81}}, "host_crystal": {"space_group": "P4_2/mnm", "primitive_cell_Å": ["0.0000 0.0000 3.2007", "4.7596 0.0000 0.0000", "0.0000 4.7596 0.0000"], "supercell_matrix": [[-2, 2, -1], [2, -1, -2], [-2, -2, 1]], "nearest_image_Å": 12.4}, "run_times": ["a rough start in PBEsol or PBEsol+U, an HSE06 relaxation, and the couplings in HSE06 and then in the three other methods, in VASP (120 atoms): 6,226 s on 16 vCPUs (AMD EPYC)."]}